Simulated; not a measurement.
{"formula": "Na5WO6", "space_group": "C2/m", "property": "orbital make-up of the electronic states", "method": {"name": "r²SCAN, with Löwdin's projections of the states", "program": "our DFT code", "known_error": "In our tests on 61 crystals, our DFT code and VASP agreed within 0.05 eV on a centre and 1 point on a share nine times in ten, but another choice of orbitals often changes a share by 10 to 60% of itself, and typically moves a centre by 0.1 eV, or by 0.3 for an early metal's d and 0.7 for a metal's p."}, "notes": ["Our DFT code projects the states on free atoms' orbitals, made orthogonal by Löwdin's method, and our own script averages over energy, so counts and shares are approximate.", "A shell's centre is the mean energy of the middle 80% of its filled states, over all its element's atoms, and its marks are the means around their 10% and 90% points. Its count includes its share of the bonds, so a formally empty shell has one too.", "What a shell has below the lowest energy that is counted, as in the 2s bands of N, O and F, is left out, so its count can be short.", "Energies are from the Fermi level, and states are counted down to −12 eV. A shell may have gaps between its marks, so its centre is a mean and needn't be a level. Weight in a distant band can pull a mark far out, and the centre too.", "Densities of states are of both spins, and are converged to about 5%, except beside narrow peaks and in dips. Those at the Fermi level are averaged over about 0.1 eV, so beside a steep edge they take in its tail.", "The rest of the states lies in shells that aren't named, such as most elements' outer s, or in no orbital, as between the atoms. Most metals' empty p shells aren't projected on, so their neighbours' counts and shares take in part of that weight.", "These states are calculated without spin–orbit coupling, which would split W 5d.", "The remaining notes are on the crystal's structure and ground state.", "Without a U, r²SCAN can turn an insulating oxide or halide with moments into a metal.", "r²SCAN can give a metal moments that are too large, or that the real one lacks, and can choose the wrong order."], "caution": "The crystal's structure or ground state is in some doubt; see the notes after the results.", "structure": {"cell": {"a": 5.686, "b": 9.782, "c": 5.604, "beta": 111}, "sites": [["Na", "2a", 0, 0, 0], ["Na", "4g", 0, 0.3224, 0], ["Na", "4h", 0, 0.1689, 0.5], ["W", "2d", 0, 0.5, 0.5], ["O", "4i", 0.2929, 0, 0.7085], ["O", "8j", 0.211, 0.3605, 0.7164]], "relaxed_in": "r²SCAN", "starting_structure": "a calculated one from the Alexandria database"}, "values": {"filled_shells": {"W 5d": {"electrons_per_atom": 3.0, "centre_eV": -3.83, "lower_mark_eV": -4.2, "upper_mark_eV": -3.4}, "O 2p": {"electrons_per_atom": 5.0, "centre_eV": -1.77, "lower_mark_eV": -3.9, "upper_mark_eV": -0.4}}, "states_at_the_fermi_level_per_eV_per_atom": 0.38, "mean_states_per_eV_per_atom_in_ranges_from_the_fermi_level": {"−1.5 to 0 eV": 0.93, "−0.3 to 0 eV": 0.75, "0 to 0.3 eV": 0.28, "0 to 1.5 eV": 0.055}, "shares_at_the_fermi_level_percent": {"O 2p": 99, "the rest": 1}, "states_at_the_fermi_level_per_eV_per_atom_of_its_element": {"W 5d": 0.006, "O 2p": 0.75}}, "ground_state": {"method": "r²SCAN", "program": "our DFT code", "energy_above_hull_meV_per_atom": 66, "magnetic_order": "ferromagnetic", "kind_of_order_is_decided_in_this_method": false}, "notes_on_the_results": {"notes": ["Within 1.5 eV of the Fermi level the density of states, per eV and atom and averaged over about 0.1 eV, is highest (1.53) at −0.80 eV. It stays above half of that from −1.38 to −0.48 eV. Within 1.5 eV of the Fermi level it is lowest (0.000) at the upper end of that range.", "The remaining notes are on the crystal's structure and ground state.", "The magnetic order is undecided, since the lowest states are too close to rank with confidence.", "The ground state's Fermi level lies about 0.2 eV below a gap of about 3.7 eV, with 1 hole between them for every 12 atoms."]}, "run_times": {"this_property": ["Our DFT code, r²SCAN single point with density of states (12 atoms, 448 k-points, 2,548-point k-mesh for the density of states, spin-polarised): 1.9 min on 16 vCPUs (Intel Xeon)."]}}